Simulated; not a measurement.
{"subject": "Diffusion of one Co adatom on Ru(0001) with Si in a quarter of its top layer", "series": ["Adatoms on Ru(0001) with Si in a quarter of its top layer, in which the adatom changes", "Co adatoms on Ru(0001), with a solute in a quarter of its top layer, in which the solute changes"], "substrate": "The cell has Ru₆₀Si₄ and one adatom, in 10.76 × 10.76 Å at 60°, and is 21.9 Å high. It was cut from the hcp crystal (a = 2.691 Å in PBEsol, and r²SCAN+rVV10's c/a of 1.577), with close-packed rows along x, and its lowest 32 atoms are held. The added element's arrangement is a chosen model, p(2×2), and wasn't compared with others, such as mixed, clustered or misfitted ones. The clean slab was relaxed in each semilocal method, also from one random shake, which found nothing lower by over 0.02 eV. No other reconstruction was tried, whatever the real face does.", "method": {"PBEsol": "Plane-wave PAW in the DFT code, with a cutoff of 420 eV (the middle of a smooth one), 3 × 3 k-points centred on Γ, Gaussian smearing of 0.15 eV extrapolated to zero, and a dipole correction. Spin is collinear, with a free moment. Each site and saddle is converged to 0.03 eV/Å on DFT's own forces, and each saddle's DFT curvature along its path is negative or nearly zero, unless a doubt says otherwise. Forces had an SCF tolerance of 1e-6 eV an atom, which is looser than the default. Each energy had the default, and the program's search for lower electronic states. In a magnetic slab that search keeps the order of the slab's moments.", "r²SCAN+rVV10": "Converged in the same way at its own lattice constant (+0.2%), with a cutoff of 510 eV. Its points began at PBEsol's, and it had no search of its own for other sites or paths.", "RPBE": "Converged in the same way at its own lattice constant (+1.6%), with a cutoff of 420 eV. Its points began at PBEsol's, and it had no search of its own for other sites or paths.", "search": "The learned potential PET-OMat-S v1.0.0, corrected to this case's 30 PBEsol points, proposed the structures. From 9 unlike places it found 4 sites and traced 7 paths between sites, and 6 exchanges with one surface atom, of which DFT followed the lowest if it came within about 0.6 eV of the hops. Every energy here is DFT's, but which sites a saddle joins, and the stability of each point in other directions, rest on that corrected potential.", "left_out": "The energies have no zero-point or thermal part, and no spin–orbit coupling. The cell is neutral, and the surface has no defects but those named."}, "known_errors": ["No measurement on a strained, capped, alloyed or partly covered metal was compared. Against 87 measured barriers on flat faces, mostly of metals, r²SCAN+rVV10's median error is 26% (0.08 eV), more often too high than too low, which misses our mark of 20%. Between cases that share an adatom or a substrate and differ by over 0.1 eV, it has the right order in 169 of 186 pairs, with a mean error of 47% of the mean difference. The measurements have errors too, and those of different laboratories sometimes differ severalfold. On the 67 that all three have, the median errors are 25% in r²SCAN+rVV10, 26% in PBEsol and 19% in RPBE.", "Against 26 measured adsorption energies of metal atoms, nearly all on metals, r²SCAN+rVV10's median error is 26% (0.53 eV; always guessing the measured median gives 15%), and it binds too strongly in 21. That misses our mark of 10%.", "A harder search from other starts, begun on another potential, was made for 24 random cases of this sort. It changed none of 31 barriers by over 0.03 eV, and 2 more had a value in only one of the searches. Rearranged structures are only met by chance, and it met one over 0.1 eV below the usual search's lowest in 1 of those cases. In one its lowest site was 1.6 eV (20%) higher.", "In 15 random cases on flat metals, two more layers with a finer k-mesh and more vacuum changed barriers by a mean of 0.01 eV (2% of their mean size) and at most 0.03 eV, and adsorption energies by a mean of 0.04 eV (1% or less of their mean size) and at most 0.14 eV. In 1 case the larger cell gave no barrier. In one more the two cells' lowest sites were unlike structures, 2.8 eV apart.", "In 11 random cases on flat metals, a wider cell changed barriers by a mean of 0.01 eV (3% of their mean size) and at most 0.07 eV, and adsorption energies by a mean of 0.04 eV (1% of their mean size) and at most 0.11 eV. In one more the two cells' lowest sites were unlike structures, 1.1 eV apart."], "meanings": "An adsorption energy is from the clean slab and the free atom, and is negative where the atom binds. A barrier for hopping is the highest saddle on the lowest route that was found from the adatom's lowest site to a copy of it, less that site's energy. A structure counts as rearranged, and not as a site, if an atom of the slab has left its place, or if the adatom lies over 2 Å below where it would touch the slab from above (by covalent radii). In an exchange the adatom takes a surface atom's place, and that atom becomes the adatom. Its barrier also counts from the lowest site.", "doubts": ["Some of these results are doubtful; see the notes after them."], "energies_eV": {"barrier for hopping, in the easiest direction": {"PBEsol": 0.552, "r²SCAN+rVV10": 0.288, "RPBE": 0.457}, "barrier for exchange with a surface atom": {"PBEsol": 0.605, "r²SCAN+rVV10": 0.907, "RPBE": 0.639}, "adsorption energy": {"PBEsol": -4.759, "r²SCAN+rVV10": -3.789, "RPBE": -3.511}}, "agreement_between_methods": ["The barrier for hopping spans 0.264 eV among these 3 methods, or 61% of their mean size.", "The adsorption energy spans 1.248 eV among these 3 methods, or 31% of their mean size.", "Of the easiest hop and exchange, the easiest hop is lower in PBEsol, r²SCAN+rVV10 and RPBE.", "They agree on the sign of each energy that more than one of them gives."], "rates_per_second": {"about": "At 25, 100, 250 and 400 °C, for crossing one copy of that saddle from the site that its barrier counts from, by transition-state theory with no tunnelling or recrossing. Every method takes PBEsol's prefactors, which treat the adatom alone, on a held slab, as a quantum harmonic oscillator. The prefactors haven't been checked against measurements, and an error of 0.1 eV in a barrier changes a rate 49-fold at 25 °C and 5.6-fold at 400 °C.", "hopping, in the easiest direction": {"prefactor": "5.1e12, 5.1e12, 5.0e12, 5.0e12 (from vibrations of 4.3, 5.6 and 6.1 THz at the site, and 4.6 and 6.5 THz across the saddle)", "PBEsol": "2.4e3, 1.8e5, 2.4e7, 3.7e8", "r²SCAN+rVV10": "6.9e7, 6.5e8, 8.4e9, 3.5e10", "RPBE": "9.6e4, 3.4e6, 2.0e8, 1.9e9", "fastest_over_slowest": "2.9e4, 3.7e3, 3.5e2, 95"}, "exchange with a surface atom": {"prefactor": "5.1e12, 5.1e12, 5.0e12, 5.0e12 (assumed to be that for hopping in the easiest direction, so these rates may be tenfold off or more)", "PBEsol": "3.0e2, 3.4e4, 7.5e6, 1.5e8", "r²SCAN+rVV10": "2.4e-3, 2.8e0, 9.2e3, 8.1e5", "RPBE": "8.1e1, 1.2e4, 3.5e6, 8.2e7", "fastest_over_slowest": "1.3e5, 1.2e4, 8.1e2, 1.8e2"}}, "routes_in_PBEsol": {"barrier for hopping, in the easiest direction": "Routes of this height span the whole plane. On the corrected potential one of them has 4 moves, of 1.3, 1.3, 1.8 and 1.8 Å, and advances by (-2.7, 4.7) Å.", "barrier for exchange with a surface atom": "On the corrected potential the Si atom that is pushed out ends 2.3 Å from where the adatom was."}, "sites_and_saddles_in_PBEsol": {"lowest site": {"place": "0.2 Å from an hcp hollow (above an atom of the second layer)", "nearest_neighbours_A": "1 Si at 2.19, 2 Ru at 2.29", "height_over_the_clean_slab's_outermost_atom_A": 1.36, "most_displaced_atom_of_the_slab": "Si, by 0.40 Å", "adatom's_Bader_charge_e": -0.16, "adatom's_Hirshfeld_moment_muB": 1.17, "cell's_moment_muB": 1.54, "change_in_the_work_function_eV": -0.16, "atoms_around_the_adatom_A": "Co 0.00 0.00 0.00; Si 1.47 -0.86 -1.37; Ru -0.25 1.83 -1.35; Ru -1.71 -0.70 -1.35; Ru 2.47 1.65 -1.36; Ru -0.19 -2.97 -1.36; Ru -0.22 0.13 -3.42; Ru -2.93 1.69 -1.38"}, "saddle of the hop": {"energy_over_the_lowest_site_eV": 0.552, "place": "0.2 Å from a bridge", "nearest_neighbours_A": "2 Ru at 2.29, 1 Ru at 2.70", "height_over_the_clean_slab's_outermost_atom_A": 1.76, "most_displaced_atom_of_the_slab": "Ru, by 0.17 Å", "adatom's_Bader_charge_e": 0.14, "adatom's_Hirshfeld_moment_muB": 1.92, "cell's_moment_muB": 2.71, "change_in_the_work_function_eV": -0.35, "adatom's_rough_share_of_the_motion_along_the_path": 0.89, "atoms_around_the_adatom_A": "Co 0.00 0.00 0.00; Ru 0.88 1.21 -1.73; Ru -0.61 -1.37 -1.73; Ru -1.79 1.03 -1.74; Si 2.15 -1.24 -1.75; Si -0.56 3.44 -1.76; Si -3.26 -1.24 -1.76; Ru 0.86 -0.50 -3.83; Ru 3.59 1.02 -1.79; Ru 0.91 -3.62 -1.79"}, "saddle of the exchange": {"energy_over_the_lowest_site_eV": 0.605, "nearest_neighbours_A": "1 Si at 2.05, 2 Ru at 2.22, 1 Ru at 2.52", "height_over_the_clean_slab's_outermost_atom_A": 0.39, "most_displaced_atom_of_the_slab": "Si, by 1.22 Å, with its neighbours 1 Co at 2.05, 2 Ru at 2.28 Å", "adatom's_Bader_charge_e": -0.39, "adatom's_Hirshfeld_moment_muB": 0.0, "change_in_the_work_function_eV": 0.1, "adatom's_rough_share_of_the_motion_along_the_path": 0.41, "atoms_around_the_adatom_A": "Co 0.00 0.00 0.00; Si 0.00 2.02 0.39; Ru 1.60 -1.48 -0.39; Ru -1.60 -1.48 -0.39; Ru 0.00 -0.47 -2.47; Ru 2.48 1.09 -0.38; Ru -2.48 1.09 -0.38; Ru 1.31 1.86 -2.46; Ru -1.31 1.86 -2.46; Ru 0.00 -3.64 -0.42; Ru 2.68 -0.46 -2.48; Ru -2.68 -0.46 -2.48; Ru 1.41 3.64 -0.37; Ru -1.41 3.64 -0.37; Ru 1.36 -2.84 -2.49; Ru -1.36 -2.84 -2.49"}, "end of the exchange": {"nearest_neighbours_A": "1 Si at 2.19, 2 Ru at 2.47, 2 Ru at 2.49, 2 Ru at 2.64, 1 Ru at 2.66", "height_over_the_clean_slab's_outermost_atom_A": -0.09, "most_displaced_atom_of_the_slab": "Si, by 1.99 Å, with its neighbours 1 Co at 2.19, 1 Ru at 2.33, 1 Ru at 2.34 Å", "place": "in the place of the atom that it pushed out", "adatom's_Bader_charge_e": -0.14, "adatom's_Hirshfeld_moment_muB": 0.0, "change_in_the_work_function_eV": 0.01, "atoms_around_the_adatom_A": "Co 0.00 0.00 0.00; Si -1.33 0.76 1.57; Ru -0.17 -1.44 -2.00; Ru 1.16 0.87 -2.00; Ru 2.49 0.09 0.06; Ru 1.16 -2.20 0.06; Ru -1.47 -2.19 0.07; Ru 1.16 2.37 0.07; Ru -1.53 0.88 -1.99; Ru -1.53 2.57 0.12; Ru -3.01 0.03 0.12; Ru 2.53 -1.46 -2.00; Ru -0.17 3.20 -1.99; Ru -2.86 -1.45 -1.99; Ru -0.18 0.09 -4.11"}}, "clean_surface": {"work_function_eV": {"PBEsol": 4.9, "r²SCAN+rVV10": 4.89, "RPBE": 4.62}, "top_layer's_d_band_centre_from_the_Fermi_level_eV": {"PBEsol": {"Ru": -1.42}}, "largest_Hirshfeld_moment_of_an_atom_muB": {"PBEsol": 0.0, "r²SCAN+rVV10": 0.56, "RPBE": 0.0}}, "free_atom": {"moment_muB": {"PBEsol": 3.0, "r²SCAN+rVV10": 3.0, "RPBE": 3.0}}, "notes_on_the_results": {"doubts": ["The clean slab is magnetic in r²SCAN+rVV10 (up to 0.56 μB on an atom), but not in PBEsol and RPBE. That magnetism may be an error of the functional, which its values then carry."]}, "run_times": ["r²SCAN+rVV10 relaxation of a bulk metal in the DFT code (2 atoms): 12 s on 8 vCPUs (AMD EPYC).", "r²SCAN+rVV10 relaxation of a clean slab (64 atoms): 880 s on 16 vCPUs (AMD EPYC).", "PBEsol relaxation of a bulk metal in the DFT code (2 atoms): 8 s on 8 vCPUs (AMD EPYC).", "PBEsol relaxation of a clean slab, 2 runs (64 atoms): 75 to 176 s each on 16 vCPUs (AMD EPYC).", "search for sites and paths on the learned potential PET-OMat-S v1.0.0 (65 atoms): 197 s on 8 vCPUs (AMD EPYC).", "PBEsol single points that steer the search in the DFT code, 7 runs (65 atoms): 126 to 383 s each on 16 vCPUs (AMD EPYC 9755, Intel Xeon, Intel Xeon 6975P-C).", "search for sites and paths on the learned potential PET-OMat-S v1.0.0, corrected to the DFT points so far, 5 runs (65 atoms): 272 to 517 s each on 8 vCPUs (AMD EPYC).", "PBEsol points that settle a minimum, and its search for lower states, in the DFT code, 3 runs (65 atoms): 308 to 904 s each on 16 vCPUs (AMD EPYC, AMD EPYC 9755, Intel Xeon).", "PBEsol points that settle a saddle, and its search for lower states, in the DFT code, 3 runs (65 atoms): 266 to 585 s each on 16 vCPUs (AMD EPYC, Intel Xeon).", "PBEsol single point of a clean slab, with the search for lower states, in the DFT code (64 atoms): 198 s on 16 vCPUs (AMD EPYC).", "PBEsol states of a free atom in the DFT code (1 atoms): 26 s on 8 vCPUs (AMD EPYC).", "PBEsol single points for the adatom's vibrations in the DFT code, 2 runs (65 atoms): 318 to 384 s each on 16 vCPUs (AMD EPYC, Intel Xeon).", "r²SCAN+rVV10 single point of a clean slab, with the search for lower states, in the DFT code (64 atoms): 525 s on 16 vCPUs (AMD EPYC).", "r²SCAN+rVV10 states of a free atom in the DFT code (1 atoms): 152 s on 8 vCPUs (AMD EPYC).", "r²SCAN+rVV10 points that settle a minimum, and its search for lower states, in the DFT code (65 atoms): 1,093 s on 16 vCPUs (Intel Xeon).", "r²SCAN+rVV10 points that settle a saddle, and its search for lower states, in the DFT code, 2 runs (65 atoms): 975 to 2,836 s each on 16 vCPUs (AMD EPYC, Intel Xeon).", "RPBE relaxation of a bulk metal in the DFT code (2 atoms): 8 s on 8 vCPUs (AMD EPYC).", "RPBE relaxation of a clean slab, 2 runs (64 atoms): 92 to 274 s each on 16 vCPUs (AMD EPYC).", "RPBE single point of a clean slab, with the search for lower states, in the DFT code (64 atoms): 219 s on 16 vCPUs (AMD EPYC).", "RPBE states of a free atom in the DFT code (1 atoms): 30 s on 8 vCPUs (AMD EPYC).", "RPBE points that settle a minimum, and its search for lower states, in the DFT code (65 atoms): 243 s on 16 vCPUs (Intel Xeon 6975P-C).", "RPBE points that settle a saddle, and its search for lower states, in the DFT code, 2 runs (65 atoms): 1,307 to 1,855 s each on 16 vCPUs (Intel Xeon)."]}